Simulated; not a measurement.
{"formula": "NiCoCrO4", "space_group": "P4_1", "property": "a calculation that gave no result", "of": {"calculation": "magnetocrystalline anisotropy", "settings": {"functional": "r2SCAN", "self-consistent": false}}, "method": {"name": "magnetocrystalline anisotropy, for the crystal as relaxed in r²SCAN+U (U = 2.4 eV on Ni, 2.3 eV on Co and 1 eV on Cr)", "program": "dft"}, "notes": ["The remaining notes are on the crystal's structure and ground state.", "In our tests on oxides, the gap in r²SCAN with a U missed measured ones by 0.5 eV on average, and was about as often too wide as too narrow.", "r²SCAN+U can choose the wrong magnetic order, or give one to a crystal that really has none.", "With a U, an order of the d orbitals can distort a crystal far more than it really does."], "structure": {"cell": {"a": 5.745, "c": 8.327}, "sites": [["Ni", "4a", 0.24, 0.2597, 0], ["Co", "4a", 0.0114, 0.7558, 0.1215], ["Cr", "4a", 0.2423, 0.5113, 0.3799], ["O", "4a", 0.0129, 0.2541, 0.3889], ["O", "4a", 0.0196, 0.7726, 0.3504], ["O", "4a", 0.2332, 0.4771, 0.6175], ["O", "4a", 0.2586, 0.5288, 0.1434]], "relaxed_in": "r²SCAN+U (U = 2.4 eV on Ni, 2.3 eV on Co and 1 eV on Cr)", "starting_structure": "a calculated one from the Open Quantum Materials Database"}, "ground_state": {"method": "r²SCAN+U", "program": "dft", "energy_above_hull_meV_per_atom": 49, "magnetic_order": "ferrimagnetic"}, "notes_on_the_results": {"notes": ["The anisotropy is not settled, since the spins' response to spin–orbit coupling comes out unstable. An unstable response may be the method's fault, or the calculated collinear order may be no minimum.", "The remaining notes are on the crystal's structure and ground state.", "The crystal's relaxation began in space group P4_122 with 28 atoms in the primitive cell, and didn't keep that symmetry."]}, "run_times": {"this_calculation": ["r²SCAN single point with force-theorem magnetic anisotropy, stopped by an error, 3 runs (28 atoms, 32 k-points, spin-polarised): 77 s to 2.3 min each on 16 vCPUs (Intel Xeon), summing to 5.9 min."]}}